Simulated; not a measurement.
{"formula": "Hf2ZrSe6", "space_group": "C2/m", "property": "Bader charges", "method": {"name": "r²SCAN+rVV10, with Bader's analysis of the density", "program": "our DFT code", "known_error": "In our tests on over 100 crystals, our DFT code's and VASP's mean charges of an element differed by 0.01 e in the median, and by about 0.3 e at most, in perchlorates, where our DFT code's match a calculation with all the electrons."}, "notes": ["A Bader charge is not an oxidation state: in a salt it's usually smaller, and in an alloy it also counts how the atoms share the space.", "Our own script averages the atoms' charges, and gives any maximum of the density on a bond between two like atoms of a non-metal or metalloid to those atoms.", "The values leave out spin–orbit coupling.", "The remaining notes are on the crystal's structure and ground state.", "With spin–orbit coupling a gap in r²SCAN+rVV10 is usually too narrow, so it needn't be nearer the real one than the gap without."], "caution": "The crystal's structure or ground state is in some doubt; see the notes after the results.", "values": {"mean_charges_e": {"Hf": 2.09, "Zr": 2.04, "Se": -1.04}, "mean_basin_volumes_Å3": {"Hf": 13.0, "Zr": 13.2, "Se": 32.5}}, "structure": {"cell": {"a": 16.725, "b": 3.766, "c": 7.701, "beta": 105.07}, "sites": [["Hf", "4i", 0.333, 0, 0.6664], ["Zr", "2a", 0, 0, 0], ["Se", "4i", 0.1667, 0, 0.0876], ["Se", "4i", 0.1678, 0, 0.5801], ["Se", "4i", 0.4981, 0, 0.7498]], "relaxed_in": "r²SCAN+rVV10", "starting_structure": "a calculated one from the Alexandria database"}, "ground_state": {"method": "r²SCAN+rVV10", "program": "our DFT code", "energy_above_hull_meV_per_atom": 9, "magnetic_order": "none"}, "notes_on_the_results": {"notes": ["The remaining notes are on the crystal's structure and ground state.", "At its size, the gap in r²SCAN+rVV10 is typically 20 to 40% too narrow, by our tests, and can be under half the real one."]}, "run_times": {"this_property": ["Our DFT code, r²SCAN+rVV10 single point with Bader charges (9 atoms, 160 k-points): 34 s on 4 vCPUs (AMD EPYC)."]}}